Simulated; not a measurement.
{"formula": "Cu2Cr3GeS8", "space_group": "R-3m", "property": "magnetic moments under pressure", "method": {"name": "r²SCAN, from cells of slightly less and more volume with the shape and atoms relaxed, at 0 K", "program": "dft", "known_error": "In our tests of r²SCAN on three strongly magnetic metals, the net moment's fall with pressure was within 12% of the measured one in two of them, but three times too small in YFe₂, and in 29 crystals whose d ln m/d ln V was 1 or more, another meta-GGA found no magnetic order in half, and typically differed by a factor of two in the rest."}, "notes": ["The remaining notes are on the crystal's structure and ground state.", "Without a U, r²SCAN can turn an insulating sulfide or selenide with moments into a metal, as r²SCAN did GaV₄S₈ in our tests, though most such metals had no gap in HSE06 either.", "r²SCAN can give a metal moments that are too large, or that the real one lacks, and can choose the wrong order."], "structure": {"cell": {"a": 6.971, "c": 17.23}, "sites": [["Cu", "6c", 0, 0, 0.3728], ["Cr", "9d", 0.5, 0, 0.5], ["Ge", "3a", 0, 0, 0], ["S", "6c", 0, 0, 0.2417], ["S", "18h", 0.1578, 0.8422, 0.0867]], "relaxed_in": "r²SCAN", "starting_structure": "a guess, made by putting other elements into another crystal's structure, and relaxing or resizing it with learned potentials"}, "values": {"log_moment_slope_with_log_volume": 0.58, "hydrostatic_bulk_modulus_GPa": 95.9}, "ground_state": {"method": "r²SCAN", "program": "dft", "energy_above_hull_meV_per_atom": 0, "magnetic_order": "antiferromagnetic"}, "notes_on_the_results": {"notes": ["With 2% less and more volume (steps of 0.02 in ln V), and the shape and atoms relaxed, in the same magnetic order, the pressure changes by +2.01 and −1.83 GPa, which is a bulk modulus of 95.9 GPa. Each 1% of volume changes a by 0.35% and c by 0.30%.", "The integral of the spin density's size, which is 0.74 μB per atom, changes by −1.15% when squeezed and by +1.17% when stretched, so d ln m/d ln V is 0.58."]}, "run_times": {"this_property": ["r²SCAN relaxation in a fixed cell, 5 runs (28 atoms, 196 k-points, spin-polarised): from 27 s (1 step) to 50 s (4 steps) on 16 vCPUs (AMD EPYC), summing to 3.3 min."]}}